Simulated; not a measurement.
{"property": "core-level binding energies and their shifts (XPS)", "surface": "bare NiSi(010), in the setting Pnma, whose b is the shortest axis", "species": "Hf(NEtMe)4 (tetrakis(ethylmethylamido)hafnium), adsorbed whole. 2 of its N are each bonded to 1 Si of the surface; 1 of its N is bonded to 1 Ni of the surface.", "structure_from": "r²SCAN+rVV10 in our DFT code relaxed it, after a search with a learned potential. It's a structure in which the adsorbate stays whole, but not the lowest. In that functional it lies at -3.12 eV from the clean slab and the free adsorbate.", "series": ["Core levels after adsorption of compounds of Hf on bare NiSi(010), in the setting Pnma, whose b is the shortest axis, changing the ligands", "Core levels after adsorption of Hf(NEtMe)4 on bare silicides and aluminides, changing the compound"], "slab": "The slab was cut from the bulk crystal, with 5 atomic layers. The lowest 2 are held at the bulk's places. Its pattern was then repeated in a wider cell. Here its cell has 80 Ni, 80 Si, Hf, 12 C, 4 N and 32 H in all, on 2.26 nm², which makes 0.44 of the added species per nm². This five-layer slab takes a (1×2) distortion of up to 0.5 Å, which is calculated and not a measured one, and an adsorbate can change it. The clean face is metastable, as a rearranged form of a slab of 80 atoms lies about 0.1 eV lower in r²SCAN+rVV10.", "definition": "A binding energy is the energy that takes one electron out of that atom's core shell, with the other electrons relaxed and the nuclei held, as in the main line of an X-ray photoelectron spectrum (XPS). It counts from the Fermi level. For a shift from a gas, the clean face's work function is added. A shift is this line less the other, so that a positive one is a higher binding energy. Its initial-state part is the change in the depth of the shell's Kohn–Sham level without a hole, and its final-state part is the rest, which is negative where the hole is better screened. Satellites, multiplets and vibrations are left out.", "method": "Plane-wave PAW DFT in VASP 6.6.1, in r²SCAN, RPBE and PBEsol, all on that one structure, with a cutoff of 450 eV, real-space projectors, Gaussian smearing of 0.15 eV, a shifted 2×2 mesh, and the Coulomb kernel cut off across the vacuum. The PAW files are Ni, Si_GW, Hf_sv_GW, C, N_GW and H. Each energy is the difference of two self-consistent total energies, with and without the hole (ΔSCF). The hole is spherical and has no spin, and the rest of the core is frozen. The runs have no spin. The electron goes to the Fermi level. Our own classical correction, for a charge and its mirror image with the calculated dipole, takes out the repulsion of the hole's periodic images. Charges are Bader's, from critic2, and count the hole's own. They're only a rough guide to a shift, since a hole makes its atom's basin swell, and the border between two atoms of one element moves easily. So a species' gain of Bader electrons overstates what the hole draws from the slab, most of all where its atom is bonded to the surface. A bond here is a distance within about 0.4 Å of the sum of two covalent radii.", "scale": "The calculation gives only differences, so each functional is made to match one measured line of each element, which no shift depends on: Hf 4f7/2 at 14.2 eV from the Fermi level in hafnium (as given by the X-Ray Data Booklet); N 1s at 405.52 eV in NH3 gas (as given by Jana and Herbert, 2023); C 1s at 290.84 eV in CH4 gas (as given by Wang and Chong, 2025); Ni 2p3/2 at 852.8 eV from the Fermi level in NiAl (as given by Hsu et al., 1988); Si 2p3/2 at 107.1 eV in SiH4 gas (our estimate from the 107.3 eV that Ozaki et al., 2016 give for Si 2p, which we take for the doublet's centre).", "known_errors": "Our lab check was on faces of metals, clean and with atoms or small molecules. r²SCAN missed 19 measured shifts of the substrate's own top atoms by 0.07 eV on average, or 20% of their mean size (RPBE by 0.06 eV and PBEsol by 0.06 eV), and by 0.1 at most, and had the right sign in 15 of the 15 of 0.2 eV or more. It missed 34 binding energies by 0.20 eV on average, or 0.05% (RPBE by 0.26 eV and PBEsol by 0.27 eV), and by 0.7 at most. In a change of those from one species or surface to another it missed by 0.29 eV, or 23% of the changes' mean size. That met our own marks. It had no case like this one, with such a species on this sort of substrate, so these values' errors may be larger. A transition metal's own line in a compound is less sure: r²SCAN missed 6 measured shifts of Ti, Cr, Fe and Co between gases by 0.45 eV on average, or 18% (HSE06 by 0.30 eV). The scale of Hf and Ni is set in a metallic crystal, and carries over to other materials less well. On such scales r²SCAN's binding energies of gases were off from measurements by -0.1 to +0.1 eV for Sn, -1.2 to -0.3 eV for Ti, -1.1 to -0.3 eV for Cr, +0.3 to +0.4 eV for Fe and +0.2 to +0.9 eV for Co (at most 0.3%), and no other element was tested. A distance between such a line and another element's has that error too, and shifts between like compounds should be surer. On the molecules by which we chose the PAW files, r²SCAN's shifts differed on average from those of all-electron PySCF, whose whole core relaxes, by 0.04 eV for Hf (2%; 3 molecules; 0.25 eV in the final-state part alone), 0.04 eV for N (1%; 8 molecules; 0.02 eV in the final-state part alone), 0.05 eV for C (1%; 10 molecules; 0.03 eV in the final-state part alone), 0.08 eV for Ni (8%; 3 molecules; 0.23 eV in the final-state part alone) and 0.18 eV for Si (7%; 6 molecules; 0.11 eV in the final-state part alone). In tests on Al, Cu or Ru, a line moved by 0.02 eV on average and 0.07 at most with the holes twice as far apart, at the same coverage (6 holes, in PBEsol); by 0.01 eV on average and 0.02 at most with a finer k-mesh (6 holes, in PBEsol); by 0.04 eV on average and 0.14 at most with a cutoff of 600 eV and exact projectors (6 holes, in r²SCAN). At the top of a tall species the holes' distance moved one by 0.11 eV. No thicker slab of a metal was tested. No shift of a surface species from a free molecule was checked against measurements, and such a one also has the error of the face's vacuum level. The lines are for this coverage, and include the field of the species in the other cells. In three PBEsol tests outside metals, a quarter of the coverage moved a line by 0.14 to 0.37 eV, or 14 to 27% of the species' change to the vacuum level. A line also depends on its structure: bonds 0.02 Å shorter moved one molecule's Hf 4f by 0.22 eV.", "substrate": {"about": "Its own lines are of a hole in a supercell of 96 atoms of the bulk crystal, at the slab's calculated lattice. The scales' crystals have lattices of their own, so even a pure metal's line can differ a little from the one that sets its scale.", "binding_energy_eV": {"Ni 2p3/2": {"r²SCAN": 853.74, "RPBE": 853.68, "PBEsol": 853.66}, "Si 2p3/2": {"r²SCAN": 99.57, "RPBE": 99.68, "PBEsol": 99.77}}, "clean_face's_work_function_eV": {"r²SCAN": 4.72, "RPBE": 4.54, "PBEsol": 4.73}, "work_function_with_the_species_in_r²SCAN_eV": 3.39}, "lines": [{"line": "Hf 4f7/2", "atom": "Hf1", "which_is": "Hf in Hf(NEtMe)4, bonded to 4 N", "atoms_like_it_with_itself": 1, "bond_lengths_ang": {"N": [2.06, 2.14, 2.26, 2.28]}, "height_over_the_clean_face's_outermost_heavy_atom_ang": 2.2, "binding_energy_eV": {"r²SCAN": 16.41, "RPBE": 16.23, "PBEsol": 16.11}, "shifts": [{"from": "free Hf(NEtMe)4's Hf bonded to 4 N", "eV": {"r²SCAN": 0.99, "RPBE": 0.83, "PBEsol": 0.98}, "initial-state_part_in_r²SCAN_eV": 3.42, "final-state_part_in_r²SCAN_eV": -2.43}], "in_r²SCAN": {"bader_charge_without_and_with_the_hole_e": [2.24, 1.96], "species'_gain_of_bader_electrons_with_the_hole": 1.02, "correction_for_the_hole's_images_already_included_eV": 0.0}}, {"line": "N 1s", "atom": "N2", "which_is": "N in Hf(NEtMe)4, bonded to 2 C and Hf, and to Si of the surface", "atoms_like_it_with_itself": 2, "bond_lengths_ang": {"C": [1.48, 1.5], "Hf": [2.26], "surface Si": [1.93]}, "height_over_the_clean_face's_outermost_heavy_atom_ang": 2.0, "binding_energy_eV": {"r²SCAN": 399.44, "RPBE": 399.41, "PBEsol": 399.54}, "shifts": [{"from": "free Hf(NEtMe)4's N bonded to 2 C and Hf", "eV": {"r²SCAN": 1.39, "RPBE": 1.24, "PBEsol": 1.32}, "initial-state_part_in_r²SCAN_eV": 3.42, "final-state_part_in_r²SCAN_eV": -2.03}], "in_r²SCAN": {"bader_charge_without_and_with_the_hole_e": [-1.48, -1.32], "species'_gain_of_bader_electrons_with_the_hole": 0.49, "range_of_the_like_atoms'_initial-state_shifts_from_this_one_eV": [0.0, 0.14], "correction_for_the_hole's_images_already_included_eV": -0.01}}, {"line": "C 1s", "atom": "C3", "which_is": "C in Hf(NEtMe)4, bonded to 2 H, N and C", "atoms_like_it_with_itself": 4, "bond_lengths_ang": {"H": [1.08, 1.1], "N": [1.46], "C": [1.53]}, "height_over_the_clean_face's_outermost_heavy_atom_ang": 5.3, "doubt": "With a hole in every cell the work function is under 2 eV, so the species probably draws too many electrons. In one such test, putting the holes twice as far apart cut those by 30%, and the line by 0.11 eV. The hole draws much of an electron from the slab, although it lies over 4 Å above the surface. That state may be weak in a spectrum, whose main line would then lie higher.", "binding_energy_eV": {"r²SCAN": 286.41, "RPBE": 286.39, "PBEsol": 286.38}, "shifts": [{"from": "free Hf(NEtMe)4's C bonded to 2 H, N and C", "eV": {"r²SCAN": 0.31, "RPBE": 0.19, "PBEsol": 0.28}, "initial-state_part_in_r²SCAN_eV": 1.73, "final-state_part_in_r²SCAN_eV": -1.42}], "in_r²SCAN": {"bader_charge_without_and_with_the_hole_e": [0.42, -0.75], "species'_gain_of_bader_electrons_with_the_hole": 0.54, "range_of_the_like_atoms'_initial-state_shifts_from_this_one_eV": [-0.08, 0.35], "correction_for_the_hole's_images_already_included_eV": -0.13}}, {"line": "N 1s", "atom": "N4", "which_is": "N in Hf(NEtMe)4, bonded to 2 C and Hf, and to Ni of the surface", "atoms_like_it_with_itself": 1, "bond_lengths_ang": {"C": [1.48, 1.49], "Hf": [2.14], "surface Ni": [2.06]}, "height_over_the_clean_face's_outermost_heavy_atom_ang": 2.5, "binding_energy_eV": {"r²SCAN": 398.71, "RPBE": 398.74, "PBEsol": 398.89}, "shifts": [{"from": "free Hf(NEtMe)4's N bonded to 2 C and Hf", "eV": {"r²SCAN": 0.72, "RPBE": 0.63, "PBEsol": 0.72}, "initial-state_part_in_r²SCAN_eV": 2.84, "final-state_part_in_r²SCAN_eV": -2.12}], "in_r²SCAN": {"bader_charge_without_and_with_the_hole_e": [-1.22, -1.18], "species'_gain_of_bader_electrons_with_the_hole": 0.6, "correction_for_the_hole's_images_already_included_eV": -0.01}}, {"line": "N 1s", "atom": "N5", "which_is": "N in Hf(NEtMe)4, bonded to 2 C and Hf", "atoms_like_it_with_itself": 1, "bond_lengths_ang": {"C": [1.46, 1.46], "Hf": [2.06]}, "height_over_the_clean_face's_outermost_heavy_atom_ang": 4.3, "doubt": "The hole draws much of an electron from the slab, although it lies over 4 Å above the surface. That state may be weak in a spectrum, whose main line would then lie higher.", "binding_energy_eV": {"r²SCAN": 398.62, "RPBE": 398.6, "PBEsol": 398.75}, "shifts": [{"from": "free Hf(NEtMe)4's N bonded to 2 C and Hf", "eV": {"r²SCAN": 0.58, "RPBE": 0.44, "PBEsol": 0.54}, "initial-state_part_in_r²SCAN_eV": 2.25, "final-state_part_in_r²SCAN_eV": -1.67}], "in_r²SCAN": {"bader_charge_without_and_with_the_hole_e": [-1.26, -1.18], "species'_gain_of_bader_electrons_with_the_hole": 0.61, "correction_for_the_hole's_images_already_included_eV": -0.07}}, {"line": "C 1s", "atom": "C6", "which_is": "C in Hf(NEtMe)4, bonded to 3 H and N", "atoms_like_it_with_itself": 4, "bond_lengths_ang": {"H": [1.08, 1.09, 1.1], "N": [1.46]}, "height_over_the_clean_face's_outermost_heavy_atom_ang": 4.9, "doubt": "The hole draws much of an electron from the slab, although it lies over 4 Å above the surface. That state may be weak in a spectrum, whose main line would then lie higher.", "binding_energy_eV": {"r²SCAN": 286.36, "RPBE": 286.32, "PBEsol": 286.28}, "shifts": [{"from": "free Hf(NEtMe)4's C bonded to 3 H and N (the mean of 4 such atoms, at 290.79 eV in r²SCAN, which lie from 290.73 to 290.92)", "eV": {"r²SCAN": 0.29, "RPBE": 0.16, "PBEsol": 0.25}, "initial-state_part_in_r²SCAN_eV": 1.72, "final-state_part_in_r²SCAN_eV": -1.43}], "in_r²SCAN": {"bader_charge_without_and_with_the_hole_e": [0.36, -0.77], "species'_gain_of_bader_electrons_with_the_hole": 0.54, "range_of_the_like_atoms'_initial-state_shifts_from_this_one_eV": [-0.11, 0.19], "correction_for_the_hole's_images_already_included_eV": -0.1}}, {"line": "C 1s", "atom": "C7", "which_is": "C in Hf(NEtMe)4, bonded to 3 H and C", "atoms_like_it_with_itself": 4, "bond_lengths_ang": {"H": [1.09, 1.09, 1.09], "C": [1.53]}, "height_over_the_clean_face's_outermost_heavy_atom_ang": 6.4, "doubt": "The hole draws much of an electron from the slab, although it lies over 4 Å above the surface. That state may be weak in a spectrum, whose main line would then lie higher.", "binding_energy_eV": {"r²SCAN": 286.06, "RPBE": 285.97, "PBEsol": 285.98}, "shifts": [{"from": "free Hf(NEtMe)4's C bonded to 3 H and C", "eV": {"r²SCAN": 0.68, "RPBE": 0.45, "PBEsol": 0.61}, "initial-state_part_in_r²SCAN_eV": 1.73, "final-state_part_in_r²SCAN_eV": -1.05}], "in_r²SCAN": {"bader_charge_without_and_with_the_hole_e": [0.06, -1.14], "species'_gain_of_bader_electrons_with_the_hole": 0.62, "range_of_the_like_atoms'_initial-state_shifts_from_this_one_eV": [-0.25, 0.13], "correction_for_the_hole's_images_already_included_eV": -0.1}}, {"line": "Ni 2p3/2", "atom": "Ni8", "which_is": "surface Ni bonded to 4 Si, and to N of the species", "atoms_like_it_with_itself": 1, "bond_lengths_ang": {"Si": [2.25, 2.37, 2.37, 2.42], "species N": [2.06]}, "height_over_the_clean_face's_outermost_heavy_atom_ang": 0.4, "binding_energy_eV": {"r²SCAN": 853.1, "RPBE": 853.06, "PBEsol": 853.06}, "shifts": [{"from": "the substrate's own line", "eV": {"r²SCAN": -0.64, "RPBE": -0.62, "PBEsol": -0.6}, "initial-state_part_in_r²SCAN_eV": -0.56, "final-state_part_in_r²SCAN_eV": -0.08}], "in_r²SCAN": {"bader_charge_without_and_with_the_hole_e": [-0.35, -0.01], "correction_for_the_hole's_images_already_included_eV": 0.0}}, {"line": "Si 2p3/2", "atom": "Si9", "which_is": "surface Si bonded to 4 Ni and Si, and to N of the species", "atoms_like_it_with_itself": 2, "bond_lengths_ang": {"Ni": [2.25, 2.33, 2.36, 2.36], "Si": [2.56], "species N": [1.93]}, "height_over_the_clean_face's_outermost_heavy_atom_ang": 0.1, "binding_energy_eV": {"r²SCAN": 99.75, "RPBE": 99.82, "PBEsol": 99.91}, "shifts": [{"from": "the substrate's own line", "eV": {"r²SCAN": 0.18, "RPBE": 0.15, "PBEsol": 0.15}, "initial-state_part_in_r²SCAN_eV": 0.07, "final-state_part_in_r²SCAN_eV": 0.11}], "in_r²SCAN": {"bader_charge_without_and_with_the_hole_e": [0.76, 0.02], "range_of_the_like_atoms'_initial-state_shifts_from_this_one_eV": [0.0, 0.07], "correction_for_the_hole's_images_already_included_eV": 0.0}}], "agreement_of_the_functionals": {"shifts_whose_sign_they_agree_on": 9, "shifts_whose_sign_they_disagree_on": 0, "their_mean_span": "0.12 eV, or 19% of the shifts' mean size"}, "clean_face's_top_atoms'_binding_energies_in_r²SCAN_eV": ["Si bonded to 4 Ni and Si, 0.0 Å deep: 98.99", "Ni bonded to 4 Si, 0.0 Å deep: 852.90", "Si bonded to 5 Ni, 0.0 Å deep: 99.49", "Ni bonded to 5 Si, 0.1 Å deep: 852.82", "Ni bonded to 6 Si, 1.4 Å deep: 853.49", "Si bonded to 6 Ni and Si, 1.7 Å deep: 99.35", "Ni bonded to 6 Si, 2.0 Å deep: 853.55"], "structure": {"about": "In Å, with z along the outward normal. The atoms with lines are numbered, and the rest of the species and the slab's nearest atoms follow.", "cell_ang": [[15.057, 0.0, 0.0], [-1.294, 15.001, 0.0], [0.0, 0.0, 24.0]], "atoms": ["Hf1 0.00 0.00 0.00", "N2 1.63 1.55 -0.23", "C3 -0.84 -0.10 3.10", "N4 -2.12 0.18 0.25", "N5 0.18 -0.04 2.05", "C6 1.48 -0.20 2.70", "C7 -0.75 0.96 4.19", "Ni8 -2.10 0.34 -1.81", "Si9 1.41 1.76 -2.13", "C 1.63 3.08 1.84", "C 1.39 2.91 0.35", "C 3.03 1.17 0.06", "H 0.98 2.43 2.42", "H 2.67 2.90 2.12", "H 1.40 4.11 2.10", "H 2.06 3.62 -0.19", "H 0.37 3.20 0.10", "H 3.30 0.27 -0.49", "H 3.69 1.98 -0.27", "H 3.21 1.03 1.13", "H -0.79 1.97 3.78", "H 0.16 0.87 4.79", "H -1.60 0.85 4.87", "H -0.80 -1.09 3.58", "H -1.82 -0.02 2.64", "H 1.74 0.67 3.32", "H 2.28 -0.33 1.98", "H 1.48 -1.08 3.35", "C -2.06 2.58 1.07", "C -2.86 1.31 0.87", "C -2.85 -1.05 0.59", "H -1.75 3.00 0.11", "H -1.18 2.40 1.68", "H -2.68 3.33 1.56", "H -3.22 0.97 1.85", "H -3.76 1.51 0.28", "H -2.36 -1.94 0.20", "H -3.86 -1.03 0.14", "H -2.96 -1.16 1.67", "C -0.42 -3.41 1.37", "C 0.00 -3.17 -0.07", "N 0.96 -2.05 -0.31", "C 2.16 -2.36 0.52", "H -1.24 -4.14 1.36", "H -0.76 -2.51 1.86", "H 0.39 -3.84 1.96", "H -0.87 -3.01 -0.71", "H 0.48 -4.09 -0.46", "H 2.54 -3.35 0.23", "H 1.90 -2.36 1.57", "H 2.96 -1.64 0.33", "Si 1.65 -2.03 -2.12", "Ni 1.46 4.01 -2.27", "Ni 0.48 -5.48 -2.23", "Si -2.08 -1.78 -2.56", "Ni 1.92 -0.10 -3.43", "Ni 3.24 2.17 -3.57", "Ni -0.81 2.54 -2.35", "Si -3.29 0.22 -3.85", "Si -3.16 2.39 -2.35", "Si -0.41 0.63 -3.52", "Ni -4.30 -1.17 -2.40", "Si 5.21 1.76 -2.34", "Ni 2.75 -4.14 -2.37", "Ni 3.89 -1.75 -2.26", "Si -2.13 4.84 -2.28", "Si 0.09 3.89 -3.95", "Ni -1.47 -3.85 -3.64", "Si -5.56 1.05 -2.30", "Si 0.84 -3.80 -3.66", "Si -1.73 -5.75 -2.22", "Si 1.79 1.29 -5.37", "Si 4.21 -0.03 -3.66", "Ni -0.12 -1.64 -3.67", "Ni 6.14 -0.39 -2.38"]}, "run_times": ["the ground state of a slab in VASP, in PBEsol and then RPBE and then r²SCAN (209 atoms): 3,900 s on 32 vCPUs (AMD EPYC).", "a core hole of a slab in VASP, in PBEsol and then RPBE and then r²SCAN, 9 runs (209 atoms): 2,213 to 4,972 s each on 32 vCPUs (AMD EPYC, Intel Xeon)."]}